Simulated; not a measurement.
{"formula": "SnO2", "space_group": "Pa-3", "property": "point defect", "of": {"defect": "F on O's site"}, "method": {"name": "HSE06 supercell at one k-point, with the atoms held where r²SCAN left them after a search in PBEsol, and corrected for its size", "program": "VASP 6.6.1, with our DFT code for the band gap and the permittivities, and pydefect 0.10.1 for the correction"}, "notes": ["Charges from +1 to −1 were calculated, in a supercell of 96 atoms whose images lie 10.2 Å apart. There, at one mean-value k-point, away from Γ, VASP relaxed nine defect structures with PBEsol, and then, with r²SCAN, the best at each charge that the defect held. A relaxation stops, often at its first step in the second functional, once it is predicted to gain under 4 meV more in the first or 8 meV in the second, and that gain is counted. One that runs out of steps may have up to 50 meV left. The size correction (after Kumagai and Oba) uses a static permittivity of 21.", "Only the nearest neighbours are listed, so longer bonds may be left out.", "The remaining notes are on the crystal's structure and ground state.", "The gap of an oxide of Zn, Cd, In or tetravalent Sn in r²SCAN is often half the real one."], "caution": "Some of these results are doubtful; see the notes after them.", "values": {"host_band_gap_eV": 2.57, "stable_charges": [1, 0], "transition_levels": [{"charges": "+1/0", "above_valence_band_eV": 2.57, "below_conduction_band_eV": 0.0, "kind": "shallow donor"}]}, "structure": {"cell": {"a": 5.101}, "sites": [["Sn", "4a", 0, 0, 0], ["O", "8c", 0.3397, 0.3397, 0.3397]], "relaxed_in": "r²SCAN", "starting_structure": "a calculated one from the Materials Project"}, "ground_state": {"method": "r²SCAN", "program": "our DFT code", "energy_above_hull_meV_per_atom": 99, "magnetic_order": "none"}, "notes_on_the_results": {"notes": ["VASP then ran HSE06 on two of the defect's structures and on the perfect cell, with the atoms held. Those are the states that were stable in r²SCAN or might become so, and the hybrid hasn't tested any other charge. The valence-band top is the perfect cell's highest level, moved by r²SCAN's step from its k-point to the true top, and the gap of 2.6 eV is HSE06's by our DFT code. These values leave out spin–orbit coupling, which hardly changes the ground state's gap.", "As the Fermi level rises through the gap, the defect's charge goes from +1 to 0. (+1/0) is shallow: no deeper state of its electron was found, and a hydrogen-like model with a calculated band mass of 0.18 free-electron masses binds it by under 0.01 eV. No negative state was found to be stable in the gap.", "Counting from the valence-band top, the study from r²SCAN's energies, in the same gap, has (+1/0) shallow, under 0.01 eV from the conduction-band bottom by a hydrogen-like model.", "At a charge of +1, it has 3 Sn at 2.22 Å and 6 O at 2.64 to 2.67 Å, where O had 3 Sn at 2.08 Å and 6 O at 2.71 Å.", "In HSE06 some of the charge is in a band at a charge of 0, so that state is left out.", "At a charge of −1 the extra electrons spread widely from each of the search's usual starting structures that settled in PBEsol, whose conduction band lies too low. So three distorted starting structures were relaxed again at a k-point where that band lies 1.59 eV higher. None gave a settled structure with those electrons localised in the gap. A DX centre isn't ruled out.", "These further numbers aren't settled. A state at a charge of 0 isn't counted, since some of the charge is in a band. If it is counted, then by HSE06's own states, at +1 and 0, (+1/0) lies 0.76 eV inside the conduction band. The energy of so spread an electron depends on the cell. At its one k-point, the perfect crystal's lowest empty level lies 1.03 eV above the conduction-band bottom, and the electron gains up to 0.12 eV by exchange with itself.", "A shallow level's depth isn't the hybrid's own, since the model takes its mass and permittivity from the study in r²SCAN. HSE06 often makes so wide a gap too narrow, by a few tenths of an eV or, in the widest, by over 2 eV, so levels may lie further from one edge or both than is given, and one just inside the true gap may be missed.", "The remaining notes are on the crystal's structure and ground state.", "The crystal lies 99 meV per atom above another structure of this formula, one from the Materials Project in space group P4_2/mnm."], "on_the_method": {"known_error": "Twenty donors' levels were 0.13 eV from measured ones on average, but the eight deeper than 0.1 eV were 0.3 off and the worst 1.2."}}, "run_times": {"this_property": ["Our DFT code, r²SCAN single point (12 atoms, 5×5×5 k-mesh): 7 s on 4 vCPUs (Intel Xeon).", "Our DFT code, HSE06 single point with band energies (12 atoms, 5×5×5 k-mesh, bands at 1 k-point): 22 s on 16 vCPUs (Intel Xeon).", "Our DFT code, r²SCAN single point with band energies (12 atoms, 128 k-points, bands at 4 k-points): 6 s on 4 vCPUs (Intel Xeon).", "Our DFT code, r²SCAN DFPT Γ-point phonons, permittivity and Born charges with their ground state (12 atoms, 108 k-points, further k-points of its own for the field's response): 27 s on 16 vCPUs (AMD EPYC).", "pydefect, finite-size charge corrections, 9 runs: 2 to 3 s each on 4 vCPUs, summing to 19 s.", "Its runs, timed or not, include those on the perfect crystal, and the semilocal search for the defect's structures."]}}